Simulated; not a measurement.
{"formula": "Sc3NiIn", "space_group": "P6_3/mmc", "property": "electric field gradients and quadrupole couplings", "method": {"name": "r²SCAN", "program": "our DFT code", "known_error": "In our tests on 74 crystals, 83 quadrupole couplings of various elements lay typically 10% from the measured ones, and within 25% four times in five, though small ones can be far off."}, "notes": ["The gradients are for atoms at rest. Vzz is the tensor's principal value of largest size. A coupling is the size of eQVzz/h, for the isotope's tabulated quadrupole moment Q (Stone, IAEA, INDC(NDS)-0833, 2021).", "Spin–orbit coupling is left out, which can move the gradients at and beside In. In our tests it moved some heavy elements' by next to nothing, and Bi's in Bi₂Se₃ by over half.", "The gradient at Ni is less sure than the known error says. In our repeats of gradients over 0.3 × 10²¹ V/m² that passed our other checks, our DFT code's and VASP's sizes differed by over a quarter at 17 of 48 sites of Ni and 12 of 44 of Ir, against 4% of all others."], "caution": "Some of these results are doubtful; see the notes after them.", "structure": {"cell": {"a": 7.032, "c": 4.959}, "sites": [["Sc", "6h", 0.8192, 0.6384, 0.25], ["Ni", "2a", 0, 0, 0], ["In", "2c", "1/3", "2/3", 0.25]], "relaxed_in": "r²SCAN", "starting_structure": "a calculated one from the Alexandria database"}, "values": {"sites": {"Sc": {"Vzz_1e21_V_per_m2": -4.6, "asymmetry": 0.33, "isotope": "45Sc", "quadrupole_coupling_size_MHz": 24.5, "highest_NQR_line_MHz": 5.19}, "Ni": {"Vzz_1e21_V_per_m2": -4.68, "asymmetry": 0.0, "isotope": "61Ni", "quadrupole_coupling_size_MHz": 18.3, "highest_NQR_line_MHz": 9.17}, "In": {"Vzz_1e21_V_per_m2": -11.5, "asymmetry": 0.0, "Vzz_axis": "along c", "isotope": "115In", "quadrupole_coupling_size_MHz": 216, "highest_NQR_line_MHz": 35.9}}}, "ground_state": {"method": "r²SCAN", "program": "our DFT code", "energy_above_hull_meV_per_atom": 89, "magnetic_order": "none"}, "notes_on_the_results": {"notes": ["By Löwdin's projections, In's p orbital along the axis of Vzz holds 1.08 electrons, and the two across it 0.98 each on average. These counts move charge from anions to cations, so they compare only between sites with like neighbours, and to about 0.03 electron. In our tests an imbalance of under 0.2 electron followed the gradient poorly.", "At Sc and Ni, a coarser mesh of k-points may change the gradient by up to a quarter, or by 0.04 × 10²¹ V/m² where it is small."]}, "run_times": {"this_property": ["Our DFT code, r²SCAN single point with electric field gradients (10 atoms, 2,448 k-points): 18 s on 16 vCPUs (AMD EPYC).", "Our DFT code, r²SCAN single point with electric field gradients (10 atoms, 1,053 k-points): 52 s on 4 vCPUs (Intel Xeon).", "Our DFT code, r²SCAN single point (10 atoms, 490 k-points): 44 s on 4 vCPUs (Intel Xeon).", "Together these used 11 vCPU-minutes."]}}